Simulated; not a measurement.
{"formula": "CuMg14FeO16", "space_group": "P4/mmm", "property": "magnetocrystalline anisotropy and orbital moments", "method": {"name": "r²SCAN with spin–orbit coupling, by second variation with a local stand-in for r²SCAN's exchange–correlation kernel in the spins' response", "program": "dft", "known_error": "On 20 ferromagnetic metals in our tests, given their measured structures and orders, it had the measured easy direction for 15 and the anisotropy constant within a factor of two for 10, but another order can reverse its sign."}, "notes": ["These values belong to the calculated collinear order, which may well not be the real one, and another order would have others.", "The finest k-mesh has 1,800 points, with 166 empty bands and a smearing of 0.1 eV.", "An element's sites are numbered as they come in the structure.", "The remaining notes are on the crystal's structure and ground state.", "r²SCAN binds monovalent Cu in oxides too weakly against divalent Cu and the metal, by about 0.1 eV for each Cu atom in our test against measurement. So it makes Cu₂O unstable against CuO and Cu, though the real one is stable.", "r²SCAN+U can choose the wrong magnetic order, or give one to a crystal that really has none."], "caution": "The crystal's structure or ground state is in some doubt; see the notes after the results.", "structure": {"cell": {"a": 8.455, "c": 4.193}, "sites": [["Cu", "1a", 0, 0, 0], ["Mg", "2f", 0, 0.5, 0], ["Mg", "4j", 0.247, 0.247, 0], ["Mg", "4m", 0.2491, 0, 0.5], ["Mg", "4o", 0.2478, 0.5, 0.5], ["Fe", "1c", 0.5, 0.5, 0], ["O", "1b", 0, 0, 0.5], ["O", "1d", 0.5, 0.5, 0.5], ["O", "2e", 0, 0.5, 0.5], ["O", "4k", 0.2502, 0.2502, 0.5], ["O", "4l", 0.2586, 0, 0], ["O", "4n", 0.2506, 0.5, 0]], "relaxed_in": "r²SCAN+U (U = 2.5 eV on Fe)", "starting_structure": "a calculated one from the Materials Project"}, "values": {"anisotropy_constant_MJ_per_m3": null}, "ground_state": {"method": "r²SCAN+U", "program": "dft", "energy_above_hull_meV_per_atom": 39, "magnetic_order": "ferrimagnetic", "kind_of_order_is_decided_in_this_method": false}, "notes_on_the_results": {"notes": ["None of the figures below is given as a value, since it is an oxide or a halide that comes out as a metal, which is often false and then spoils the anisotropy.", "Spin–orbit coupling is added to the collinear state by second variation. In r²SCAN the spin moments within atomic spheres are Cu −0.42, Fe 3.68, O1 −0.09, O2 0.15, O6 0.08 μB. This calculation leaves out the U, so its moments and gap differ from the ground state's. The net spin moment gives μ₀M = 0.15 T. The magnetic atoms are taken to be those of Cu and Fe.", "The easiest direction comes out as c. Spins along [1 −1 0] cost 0.276 meV per magnetic atom more, and along [110], the hardest, 0.281. The barrier between the first two is K = 0.295 MJ/m³, to within about 0.036 from the k-points and their smearing. The order has less symmetry than the crystal, and these directions are for one of its domains.", "Orbital moments within atomic spheres, in second variation, with the spins along c and then along [1 −1 0], and positive where parallel to the atom's spin: Cu 0.002 and 0.058; Fe 0.076 and 0.053; O1 0.000 and −0.003 μB.", "In the calculated order, spins are parallel out to 4.19 Å, and opposed in all of the Cu–Fe pairs at 5.98 Å and in all at 7.30 Å. The real crystal's pattern can be another.", "The remaining notes are on the crystal's structure and ground state.", "The magnetic order is undecided, since the lowest states are too close to rank with confidence.", "The ground state's Fermi level lies about 1.0 eV below a gap of about 1.0 eV, with 1 hole between them for every 32 atoms.", "The crystal comes out as a metal with its U, which suits insulators: a U favours moments, and an order of charges or orbitals that would open a gap can be missed."]}, "run_times": {"this_property": ["r²SCAN single point with force-theorem magnetic anisotropy, 2 runs (32 atoms, 225 k-points, spin-polarised): 2.6 min and 8.0 min (1,800-point k-mesh for the non-self-consistent bands) on 16 vCPUs (AMD EPYC).", "pymatgen, Ewald sums of magnetic dipoles: 1 s on 4 vCPUs (AMD EPYC).", "Together these used 2.8 vCPU-hours."]}}